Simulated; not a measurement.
{"material": "P4/mmm CuAu(101) on Cmcm TiSi₂(001)", "family": "joints between two conductors", "design": {"substrate": "TiSi2 Cmcm", "film": "CuAu", "fit": 1}, "method": "One abrupt interface between two stoichiometric slabs in vacuum, at 0 K, with the film strained to the substrate. Indices are on the axes of each space group's standard setting. Each crystal was relaxed beforehand in r²SCAN+rVV10 in VASP. The learned potential PET-MAD ranked its faces and endings, and with D3 chose the arrangement, and but for magnetic metals and some other magnets set the film's thinning and inner displacements and each slab's far face, which DFT holds as they are. r²SCAN+rVV10 in our DFT code (PAW, 480 eV, dipole correction) relaxed up to 6 Å on each side of the interface, and the same atoms of each slab alone, for up to three pairs of endings. The values are those of the pair with the highest work of separation less the cost of its two cuts, which is the potential's less what the bare slabs gain in DFT.", "check_against_measurements": {"summary": "The works were compared with published values for 30 pairs. The 6 pairs of solid elements, whose values rest on estimated surface energies, were 0.27 J/m² off (root mean square), but the 24 of a metal on a carbide, nitride or boride, mostly measured as liquid drops and then raised by 28% (the median by which the solid metals' calculated surface energies exceed their liquids' measured surface tensions), were 1.3 J/m² too high on average, and their differences hardly beat predicting none (1.15 against 1.26 J/m²). The work functions of 41 faces, nearly all of elements, were 0.31 eV off, and 0.11 eV too low on average. Works between other compounds, and the distance, are unchecked. About a fifth of the library was added after this comparison: most of its magnets, ordered alloys and semimetals, every crystal of over 24 atoms, and those with Pr, Nd or a noble gas.", "properties": {"work of separation": {"bar": "missed, with an error in a change of 1.18 J/m², against a bar of 0.45 and 1.44 for predicting no change", "least_change_taken_as_resolved": "1.45 J/m²"}, "contact potential": {"bar": "missed, with an error in a change of 0.41 eV, against a bar of 0.30 and 0.82 for predicting no change", "least_change_taken_as_resolved": "0.45 eV"}}}, "warnings": ["Nothing tests how far the two crystals would react in time, or whether this interface could be grown. Other faces, endings or oxygen contents can give very different values."], "caution": "Some of these results are doubtful; see the notes after them.", "substrate": {"formula": "TiSi2", "space_group": "Cmcm", "face": "(001)", "cells_in_the_ending": 1, "outer_planes_before_relaxing": "TiSi₂, TiSi₂ at 1.8 Å", "on_the_relaxed_bare_face": "each element's outermost atom lies at a depth of 0.0 Å for Si and 0.2 Å for Ti", "bare_work_function_eV": 4.56}, "film": {"formula": "CuAu", "space_group": "P4/mmm", "face": "(101)", "cells_in_the_ending": 1, "outer_planes_before_relaxing": "CuAu, CuAu at 2.2 Å", "on_the_relaxed_bare_face": "each element's outermost atom lies at a depth of 0.0 Å for Au and 0.4 Å for Cu", "note": "The lattice lengths are the unstrained crystal's, and the bare levels the strained film's.", "bare_work_function_eV": 5.19}, "fit": "4 cells of CuAu(101) on 2 of TiSi₂(001), with [12-1] along [1-10], in 47.6 Å² and 90 atoms; the film is strained by −3.9% and −4.9% in the plane and +4.3% along its normal", "values": {"work_of_separation_J_per_m2": 2.69, "shortest_distance_across_A": 2.29, "contact_potential_eV": 0.63}, "standard_errors": {}, "definitions": {"work_of_separation_J_per_m2": "The energy to part the interface into two relaxed slabs, with the film still strained.", "shortest_distance_across_A": "The shortest distance between an atom of the substrate and one of the film.", "contact_potential_eV": "The film's work function less the substrate's, on the bare faces that join."}, "search": ["the learned potential PET-MAD, with D3's dispersion, relaxed 32 placings, and has a work of separation of 3.03 J/m² for this one", "TiSi₂ ends, before relaxing and in one cell of its face, in TiSi₂, TiSi₂ at 1.8 Å", "CuAu ends, before relaxing and in one cell of its face, in CuAu, CuAu at 2.2 Å", "CuAu's (101) is (111) on the fcc-like axes that are often used for it"], "other_endings": [], "bonding": "shortest distance across 2.29 Å (Cu–Si, the film's atom first); contacts within 1.17 times their covalent radii and 0.7 Å of both atoms' shortest: Cu–Si 16.8 per nm² at 2.29–2.74 Å, Au–Si 8.4 per nm² at 2.41–2.86 Å, Cu–Ti 8.4 per nm² at 2.62–3.03 Å, Au–Ti 4.2 per nm² at 2.69–3.14 Å", "structure": {"cell_A": [[-1.761, 6.751, 0.0], [-7.045, 0.0, 0.0], [0.0, 0.0, 38.4]], "symbols": "Ti Si Si Ti Si Si Ti Si Si Ti Si Si Ti Si Si Ti Si Si Ti Si Si Ti Si Si Ti Si Si Ti Si Si Ti Si Si Ti Si Si Ti Si Si Ti Si Si Cu Au Cu Au Cu Au Cu Au Cu Au Cu Au Cu Au Cu Au Cu Au Cu Au Cu Au Cu Au Cu Au Cu Au Cu Au Cu Au Cu Au Cu Au Cu Au Cu Au Cu Au Cu Au Cu Au Cu Au", "substrate_atoms": 42, "positions_from_the_learned_potential_A": [[-1.76, 5.38, 7.08], [-1.76, 0.59, 6.88], [-7.05, 3.38, 7.03], [-7.04, 1.37, 8.76], [-7.04, 5.96, 8.79], [-1.76, 3.39, 8.74], [-1.76, 5.35, 10.58], [-1.76, 0.81, 10.55], [-7.05, 3.37, 10.55], [-7.04, 1.39, 12.31], [-7.04, 5.96, 12.31], [-1.76, 3.38, 12.31], [-1.76, 5.35, 14.07], [-1.78, 0.8, 14.07], [-7.05, 3.38, 14.06], [-7.05, 1.39, 15.74], [-7.03, 5.98, 15.84], [-1.76, 3.37, 15.87], [-1.75, 5.37, 17.51], [-1.53, 0.73, 17.71], [-7.04, 3.25, 17.61], [-5.28, 5.38, 7.08], [-5.28, 0.59, 6.88], [-3.52, 3.38, 7.03], [-3.52, 1.37, 8.76], [-3.52, 5.96, 8.79], [-5.28, 3.39, 8.74], [-5.28, 5.35, 10.58], [-5.28, 0.81, 10.55], [-3.52, 3.37, 10.55], [-3.52, 1.39, 12.31], [-3.52, 5.96, 12.31], [-5.28, 3.38, 12.31], [-5.28, 5.36, 14.05], [-5.26, 0.8, 14.06], [-3.52, 3.36, 14.08], [-3.5, 1.37, 15.83], [-3.53, 5.98, 15.85], [-5.31, 3.39, 15.83], [-5.3, 5.35, 17.57], [-5.41, 0.84, 17.61], [-3.58, 3.36, 17.54], [-4.51, 4.09, 31.27], [-4.29, 6.62, 31.52], [-3.12, 5.86, 29.16], [-5.54, 5.01, 29.0], [-4.38, 4.24, 26.77], [-2.4, 0.03, 26.77], [-3.02, 5.95, 24.39], [-5.46, 5.12, 24.54], [-4.1, 4.51, 22.36], [-2.15, 0.36, 22.12], [-2.93, 6.31, 19.68], [-5.23, 5.54, 20.24], [-6.71, 5.77, 31.27], [-4.73, 1.56, 31.52], [-3.56, 0.79, 29.16], [-7.74, 6.7, 29.0], [-6.58, 5.93, 26.77], [-4.6, 1.71, 26.77], [-3.5, 0.92, 24.36], [-5.91, 0.07, 24.57], [-6.39, 6.31, 22.41], [-4.34, 2.03, 21.72], [-3.45, 1.3, 18.83], [-5.74, 0.31, 19.92], [-7.15, 0.71, 31.27], [-6.93, 3.24, 31.52], [-5.76, 2.48, 29.16], [-1.14, 1.64, 29.0], [-7.02, 0.87, 26.77], [-6.8, 3.4, 26.77], [-5.65, 2.58, 24.28], [-1.04, 1.76, 24.51], [-6.74, 1.19, 22.28], [-6.56, 3.71, 22.01], [-5.43, 2.95, 19.34], [-0.91, 2.04, 19.96], [-2.31, 2.4, 31.27], [-2.08, 4.93, 31.52], [-7.96, 4.17, 29.16], [-3.34, 3.33, 29.0], [-2.18, 2.56, 26.77], [-1.96, 5.09, 26.77], [-7.88, 4.29, 24.33], [-3.25, 3.42, 24.55], [-1.97, 2.9, 22.29], [-1.71, 5.41, 21.94], [-7.49, 4.5, 19.59], [-2.99, 3.79, 19.87]], "relaxed_positions_A": [[-1.76, 5.38, 7.08], [-1.76, 0.59, 6.88], [-7.05, 3.38, 7.03], [-7.04, 1.37, 8.76], [-7.04, 5.96, 8.79], [-1.76, 3.39, 8.74], [-1.76, 5.35, 10.58], [-1.76, 0.81, 10.55], [-7.05, 3.37, 10.55], [-7.04, 1.39, 12.31], [-7.04, 5.96, 12.31], [-1.76, 3.38, 12.31], [-1.76, 5.37, 14.11], [-1.77, 0.79, 14.08], [-7.05, 3.38, 14.09], [-7.05, 1.39, 15.8], [-7.03, 6.01, 15.89], [-1.76, 3.36, 15.93], [-1.76, 5.38, 17.55], [-1.56, 0.72, 17.75], [-7.02, 3.29, 17.66], [-5.28, 5.38, 7.08], [-5.28, 0.59, 6.88], [-3.52, 3.38, 7.03], [-3.52, 1.37, 8.76], [-3.52, 5.96, 8.79], [-5.28, 3.39, 8.74], [-5.28, 5.35, 10.58], [-5.28, 0.81, 10.55], [-3.52, 3.37, 10.55], [-3.52, 1.39, 12.31], [-3.52, 5.96, 12.31], [-5.28, 3.38, 12.31], [-5.28, 5.37, 14.08], [-5.27, 0.79, 14.08], [-3.52, 3.37, 14.11], [-3.51, 1.37, 15.88], [-3.54, 6.0, 15.88], [-5.3, 3.4, 15.89], [-5.3, 5.37, 17.62], [-5.41, 0.87, 17.67], [-3.58, 3.38, 17.6], [-4.5, 4.07, 31.37], [-4.28, 6.6, 31.62], [-3.11, 5.84, 29.27], [-5.54, 5.0, 29.1], [-4.38, 4.23, 26.87], [-2.4, 0.01, 26.87], [-3.04, 5.92, 24.44], [-5.48, 5.07, 24.65], [-4.08, 4.51, 22.46], [-2.15, 0.37, 22.2], [-2.92, 6.31, 19.74], [-5.23, 5.53, 20.31], [-6.7, 5.76, 31.37], [-4.72, 1.54, 31.62], [-3.55, 0.78, 29.27], [-7.74, 6.69, 29.1], [-6.58, 5.92, 26.87], [-4.6, 1.7, 26.87], [-3.5, 0.87, 24.46], [-5.93, 0.03, 24.66], [-6.38, 6.32, 22.5], [-4.33, 2.03, 21.79], [-3.45, 1.3, 18.89], [-5.72, 0.31, 19.99], [-7.14, 0.7, 31.37], [-6.92, 3.23, 31.62], [-5.76, 2.47, 29.27], [-1.13, 1.62, 29.1], [-7.02, 0.85, 26.87], [-6.8, 3.39, 26.87], [-5.66, 2.54, 24.34], [-1.05, 1.72, 24.62], [-6.73, 1.19, 22.36], [-6.54, 3.72, 22.07], [-5.45, 2.96, 19.45], [-0.92, 2.03, 20.05], [-2.3, 2.38, 31.37], [-2.08, 4.92, 31.62], [-7.96, 4.15, 29.27], [-3.33, 3.31, 29.1], [-2.18, 2.54, 26.87], [-1.96, 5.07, 26.87], [-7.9, 4.26, 24.37], [-3.26, 3.38, 24.65], [-1.96, 2.91, 22.39], [-1.7, 5.42, 21.98], [-7.51, 4.51, 19.65], [-3.0, 3.79, 19.96]], "largest_force_eV_per_A": 0.015}, "notes_on_the_results": {"warnings": ["The joined cell has rearranged, moving an atom of Cu in CuAu by 1.3 Å, and another search could end elsewhere.", "The calculated cell of CuAu differs in shape from its measured one by over 5%, so the fit and the strains may not be the real crystal's."]}, "run_times": ["structure search with the learned potential PET-MAD and D3 (90 atoms): 153 s on 16 vCPUs (AMD EPYC).", "r²SCAN+rVV10 relaxation of a slab in our DFT code, 3 runs (42 to 90 atoms): 90 to 577 s each on 16 vCPUs (AMD EPYC, Intel Xeon).", "r²SCAN+rVV10 single point of a slab in our DFT code, 3 runs (42 to 90 atoms): 25 to 537 s each on 16 vCPUs (AMD EPYC, Intel Xeon)."]}